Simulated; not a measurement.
{"formula": "NaBiCdO4", "space_group": "Imma", "property": "effective masses", "method": {"name": "r²SCAN without spin–orbit coupling or phonons, as the bare bands' conductivity masses, averaged over each edge's carriers at 300 K", "program": "The DFT code and BoltzTraP2 26.3.1"}, "notes": ["A carrier's mass is the harmonic mean over directions.", "The distance to the next band is the least at one k-point, among the states within 0.1 eV of the edge.", "Spin–orbit coupling on its heavy atoms can change the masses markedly.", "Coordinates of k are in the reciprocal axes of the conventional cell.", "The remaining notes are on the crystal's structure and ground state.", "The gap of an oxide of Zn, Cd, In or tetravalent Sn in r²SCAN is often half the real one."], "caution": "Some of these results are doubtful; see the notes after them.", "values": {"electron_mass_mₑ": 0.42, "electron_masses_by_direction_mₑ": {"along a": 0.37, "along c": 0.41, "along b": 0.49}, "electron_density_of_states_mass_mₑ": 0.41, "effective_density_of_conduction_states_at_300_K_per_cm3": 6.5e+18, "conduction_bottom_at": "Γ", "distance_to_the_next_conduction_band_eV": 1.73, "hole_mass_mₑ": 3.1, "hole_masses_by_direction_mₑ": {"along b": 1.2, "along c": 12, "along a": 28}, "hole_density_of_states_mass_mₑ": 7.4, "effective_density_of_valence_states_at_300_K_per_cm3": 5.1e+20, "valence_top_at": "zone-boundary point k = (0.5, 0, 0.5)", "distance_to_the_next_valence_band_eV": 0.05}, "structure": {"cell": {"a": 6.602, "b": 6.674, "c": 9.599}, "sites": [["Na", "4e", 0, 0.25, 0.6106], ["Bi", "4c", 0.25, 0.25, 0.25], ["Cd", "4a", 0, 0, 0], ["O", "8h", 0, 0.036, 0.248], ["O", "8i", 0.2324, 0.25, 0.0366]], "relaxed_in": "r²SCAN", "starting_structure": "a calculated one from the Alexandria database"}, "ground_state": {"method": "r²SCAN", "program": "dft", "energy_above_hull_meV_per_atom": 16, "magnetic_order": "none"}, "notes_on_the_results": {"notes": ["The gap of these bands, 0.89 eV, is well under HSE06's with spin–orbit coupling, 1.91, so their edges may be other states than the real ones, or have other shapes."], "on_the_method": {"known_error": "We have no test on bands as narrow as its holes', whose masses depend strongly on the functional, and whose real carriers often hop as small polarons."}}, "run_times": {"this_property": ["r²SCAN single point with band energies, 2 runs (14 atoms, 5×5×5 k-mesh): 19 s (bands at 48 k-points) and 20 s (bands at 50 k-points) on 4 vCPUs (AMD EPYC).", "r²SCAN single point with band energies, 4 runs (14 atoms, 5×5×5 k-mesh): from 10 s (bands at 280 k-points) to 14 s (bands at 320 k-points) on 16 vCPUs (AMD EPYC), summing to 45 s.", "BoltzTraP2, band interpolation and Boltzmann transport (14 atoms, 5 bands, 606 irreducible k-points): 19 s on 4 vCPUs (Intel Xeon).", "Together these used 16 vCPU-minutes."]}}